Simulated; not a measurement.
{"formula": "Cs2SnSe2S", "space_group": "C2/m", "property": "orbital make-up of the electronic states", "method": {"name": "r²SCAN+rVV10, with Löwdin's projections of the states", "program": "our DFT code", "known_error": "In our tests on 61 crystals, our DFT code and VASP agreed within 0.05 eV on a centre and 1 point on a share nine times in ten, but another choice of orbitals often changes a share by 10 to 60% of itself, and typically moves a centre by 0.1 eV, or by 0.3 for an early metal's d and 0.7 for a metal's p."}, "notes": ["Our DFT code projects the states on free atoms' orbitals, made orthogonal by Löwdin's method, and our own script averages over energy, so counts and shares are approximate.", "A shell's centre is the mean energy of the middle 80% of its filled states, over all its element's atoms, and its marks are the means around their 10% and 90% points. Its count includes its share of the bonds, so a formally empty shell has one too.", "Energies are from the valence-band top, and states are counted down to −17 eV. A shell may have gaps between its marks, so its centre is a mean and needn't be a level. Weight in a distant band can pull a mark far out, and the centre too.", "The shares of the highest filled and the lowest empty state are means over any states that are degenerate with them. Those within 0.3 eV can differ, since a flatter band nearby can outweigh that state.", "The rest of the states lies in shells that aren't named, such as most elements' outer s, or in no orbital, as between the atoms. At the lowest empty state it is so large that the named shells are a poor description. Most metals' empty p shells aren't projected on, so their neighbours' counts and shares take in part of that weight.", "The empty d shell of Cs isn't projected on, so the other atoms' shares take in part of that weight.", "These states are calculated without spin–orbit coupling, which would split Cs 5p, Se 4p and Sn 5p.", "The remaining notes are on the crystal's structure and ground state.", "The gap in r²SCAN+rVV10 is typically 20 to 30% too narrow, by our tests."], "structure": {"cell": {"a": 14.582, "b": 7.392, "c": 10.486, "beta": 125.61}, "sites": [["Cs", "4i", 0.0825, 0, 0.3541], ["Cs", "4i", 0.2971, 0, 0.1773], ["Sn", "4i", 0.3818, 0, 0.8129], ["Se", "4i", 0.1953, 0, 0.7662], ["Se", "4i", 0.3925, 0, 0.5867], ["S", "4g", 0, 0.2542, 0]], "relaxed_in": "r²SCAN+rVV10", "starting_structure": "a calculated one from the Open Quantum Materials Database"}, "values": {"filled_shells": {"Cs 5p": {"electrons_per_atom": 6.0, "centre_eV": -7.55, "lower_mark_eV": -7.8, "upper_mark_eV": -7.4}, "Sn 5s": {"electrons_per_atom": 1.2, "centre_eV": -7.62, "lower_mark_eV": -13.1, "upper_mark_eV": -5.5}, "Sn 5p": {"electrons_per_atom": 2.1, "centre_eV": null, "lower_mark_eV": null, "upper_mark_eV": -1.8}, "Se 4p": {"electrons_per_atom": 4.9, "centre_eV": -0.81, "lower_mark_eV": -3.3, "upper_mark_eV": -0.2}, "S 3p": {"electrons_per_atom": 4.8, "centre_eV": -2.03, "lower_mark_eV": -4.8, "upper_mark_eV": -0.6}}, "shares_within_0.3_eV_of_the_valence_band_top_percent": {"Se 4p": 89, "S 3p": 7, "the rest": 4}, "shares_within_0.3_eV_of_the_conduction_band_bottom_percent": {"Sn 5s": 29, "Se 4p": 28, "S 3p": 17, "Sn 5p": 2, "the rest": 23}, "shares_of_the_highest_filled_state_percent": {"Se 4p": 89, "S 3p": 8, "the rest": 3}, "shares_of_the_lowest_empty_state_percent": {"Se 4p": 27, "Sn 5s": 19, "S 3p": 7, "the rest": 47}}, "ground_state": {"method": "r²SCAN+rVV10", "program": "our DFT code", "energy_above_hull_meV_per_atom": 0, "magnetic_order": "none"}, "notes_on_the_results": {"notes": ["Part of Sn 5p lies far down, among the s bands, which pull its lower mark down to −11.8 eV, and can pull its centre too, which comes out at −4.84 eV, so neither is given as a value.", "The highest energy at which Cs 5p holds most of the states is −7.33 eV, and the next band begins 0.95 eV above that.", "The remaining notes are on the crystal's structure and ground state.", "The crystal's relaxation began in space group P-1 with 12 atoms in the primitive cell, and ended within 0.03 Å of the higher symmetry of space group C2/m."]}, "run_times": {"this_property": ["Our DFT code, r²SCAN+rVV10 single point with density of states (12 atoms, 48 k-points, 504-point k-mesh for the density of states): 2.0 min on 16 vCPUs (Intel Xeon)."]}}